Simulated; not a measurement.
{"formula": "MgNiZn3", "space_group": "P1", "property": "plasma frequency and Fermi velocity", "method": {"name": "r²SCAN", "program": "The DFT code and BoltzTraP2 26.3.1", "known_error": "In our tests on 28 metals, its plasma frequencies missed the measured ones by 13% in the median and were mostly too high, most of all in the magnets Fe and FeSn, at 1.7 and 2.6 times the measured."}, "notes": ["BoltzTraP2 interpolated the bands from 2146 irreducible k-points. The sums over the Fermi surface are at 300 K, without spin–orbit coupling. The plasma frequency is Drude's, unscreened. All electrons are taken to have one mean free path λ, which isn't calculated. Correlations that make electrons heavier are left out."], "values": {"plasma_frequency_eV": 4.71, "rms_fermi_velocity_1e5_m_per_s": 6.62, "resistivity_times_mean_free_path_1e-16_ohm_m2": 15.7, "lowest_plasma_frequency_eV": 3.91, "highest_plasma_frequency_eV": 5.42, "resistivity_times_mean_free_path_along_best_axis_1e-16_ohm_m2": 12.7, "resistivity_times_mean_free_path_along_worst_axis_1e-16_ohm_m2": 20.3}, "structure": {"cell": {"a": 4.934, "b": 4.985, "c": 6.227, "alpha": 73.27, "beta": 75.95, "gamma": 88.13}, "sites": [["Mg", "1a", 0, 0, 0], ["Mg", "1a", 0.3925, 0.8847, 0.3634], ["Ni", "1a", 0.051, 0.593, 0.7981], ["Ni", "1a", 0.8766, 0.097, 0.5131], ["Zn", "1a", 0.2021, 0.4276, 0.1607], ["Zn", "1a", 0.3117, 0.2982, 0.5627], ["Zn", "1a", 0.5271, 0.7962, 0.824], ["Zn", "1a", 0.5796, 0.2852, 0.8512], ["Zn", "1a", 0.702, 0.4303, 0.1821], ["Zn", "1a", 0.8635, 0.6207, 0.473]], "relaxed_in": "r²SCAN", "starting_structure": "a calculated one from the Alexandria database"}, "ground_state": {"method": "r²SCAN", "program": "dft", "energy_above_hull_meV_per_atom": 70, "magnetic_order": "none"}, "notes_on_the_results": {"notes": ["The plasma frequency is 5.42 eV at 10° from c, 4.69 at 13° from [110] and 3.91 at 4° from [1−10], with a root mean square of 4.71. On their own k-mesh, these sums have 0.28 states per eV and atom at the Fermi level.", "The resistivity times λ is 12.7 × 10⁻¹⁶ Ω m² at 9° from c, 15.9 at 14° from [110] and 20.3 at 3° from [1−10], with a harmonic mean of 15.7."]}, "run_times": {"this_property": ["r²SCAN single point with band energies, 5 runs (10 atoms, 336 k-points): from 25 s (bands at 281 k-points) to 72 s (bands at 2,146 k-points) on 16 vCPUs (AMD EPYC), summing to 3.3 min.", "BoltzTraP2, band interpolation and Boltzmann transport, 3 runs (10 atoms, 5 bands): from 6 s (281 irreducible k-points) to 27 s (2,146 irreducible k-points) on 4 vCPUs (AMD EPYC), summing to 41 s.", "Together these used 55 vCPU-minutes."]}}